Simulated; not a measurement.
{"fragment": "SiCl3I", "formula": "SiCl3I", "face": "Mo₅Si₃(110)", "about": "Part of a network of reactions for the thermal atomic layer deposition of Mo5Si3 on itself. The slab was cut from the crystal at rev-vdW-DF2's lattice (a = 9.661, c = 4.905 Å), and is 6.8 Å thick, with its lowest 39% of atoms held and Si outermost. In rev-vdW-DF2 it had the lowest surface energy of 18 endings of 3 low-index faces that aren't polar, each in its smallest cell, at chemical potentials midway between those of the film's equilibria with its two neighbouring solids. In rev-vdW-DF2's tests of this slab with Cl, CO and an adatom, a finer k-mesh than the energies' moved an energy of adsorption by up to 0.01 eV (0.7%), a wider cell (where the site was the same) by 0.010 eV (0.5%), and more held layers by 0.11 eV (5.8%), where the percentages are of those energies' mean size.", "method": "Plane-wave PAW DFT. rev-vdW-DF2 made the structures and vibrations, from starts that learned potentials proposed, and r²SCAN+rVV10, optB88-vdW and RPBE are single points on those structures. optB88-vdW is close kin to rev-vdW-DF2, so their agreement shows little, and RPBE has no dispersion, so it binds large fragments too weakly. A star marks what is adsorbed. Each fragment is alone in its cell on a clean face, where a film that grows is crowded and rough. Energies are electronic, with no zero-point energy unless they say so. The slab is Mo30Si24, with its lowest 21 atoms held, in a cell of 1.01 nm² by 25 Å, with a dipole correction. Its k-mesh is 2×2 shifted for structures and 3×3 for energies, which are extrapolated from a Gaussian smearing of 0.2 eV. Each energy had a search for lower electronic states. rev-vdW-DF2's also tested for a magnet, and the other methods have spin only where it found one. Free molecules and solids were relaxed in rev-vdW-DF2 too, in cells and meshes of their own, and each method has one cutoff for them and the slab. Atoms count as bonded within 1.22 times the sum of their covalent radii plus 0.1 Å, and hollows of different stacking aren't told apart. Wavenumbers are with the slab held still, so by the reduced mass the stretch of a bond to one of its atoms is too low, by up to about half where that atom is much the lighter.", "search": "The learned potential PET-MAD relaxed 112 starts, which were made by bringing the free molecule down onto the face, so a form that lies behind a barrier isn't among them. It then tried 96 changes to the lowest. Another learned potential relaxed 144 more starts. DFT relaxed 5 of the proposed structures.", "known_errors": ["Against 9 binding energies of H, O and small molecules on Ru, Rh and Ir, derived from measurements, the mean absolute error was 0.33 eV (29% of the mean size) in rev-vdW-DF2, 0.49 (43%) in r²SCAN+rVV10, 0.33 (29%) in optB88-vdW and 0.29 (25%) in RPBE. In rev-vdW-DF2, all of them were too strong. RPBE's error is mostly that of NH₃ and two alkanes, which it binds too weakly or not at all. In rev-vdW-DF2, 7 differences between them of over 0.2 eV (0.61 on average) were 25% off, and 100% had the right sign. So rev-vdW-DF2 missed our pass mark (0.2 eV and 25%, with differences under 50% off and 85% right in sign). Trends between faces are barely tested. No measured case had a halogen, a precursor or a large ligand, or was on Mo or a compound.", "A random 75 early fragments were searched again, about three times as hard and from another seed. In rev-vdW-DF2 that found a state over 0.1 eV lower (3% of a mean formation energy) in 6 of them, by at most 0.8 eV. The larger ones among them had had about 50 to 65 starts on PET-MAD, where later ones have 112."], "adsorption_energy_eV": {"reaction": "SiCl3I(g) → SiCl3I*", "rev-vdW-DF2": -0.64, "r²SCAN+rVV10": -0.65, "optB88-vdW": -0.69, "RPBE": 0.41, "range": "1.10 eV, 184% of their mean size (0.05 eV without RPBE)", "signs": "differ, but only by RPBE's"}, "formation_energy_eV": {"reaction": "3 HCl(g) + SiH4(g) + HI(g) → SiCl3I* + 4 H2(g)", "rev-vdW-DF2": -3.64, "r²SCAN+rVV10": -3.79, "optB88-vdW": -3.78, "RPBE": -2.2, "range": "1.59 eV, 47% of their mean size (0.15 eV without RPBE)", "signs": "agree"}, "desorption": {"about": "Whole, by detailed balance with an ideal gas, assuming that every collision sticks with no barrier, on 15 sites a nm². It may react sooner. The adsorbate's atoms vibrate harmonically on a rigid slab, with imaginary modes and those under 50 cm⁻¹ raised to that, which understates the entropy of what is loosely bound.", "°C": [200, 300, 400], "rev-vdW-DF2_zero_point_change_on_adsorbing_eV": 0.01, "free_energy_of_adsorption_at_10_Pa_eV": {"rev-vdW-DF2": [0.62, 0.87, 1.12], "r²SCAN+rVV10": [0.62, 0.87, 1.11], "optB88-vdW": [0.57, 0.82, 1.07]}, "log10_rate_constant_per_s": {"rev-vdW-DF2": [10.3, 11.3, 12.0], "r²SCAN+rVV10": [10.3, 11.3, 11.9], "optB88-vdW": [9.8, 10.9, 11.6], "range": [0.5, 0.4, 0.4]}, "unbound_at_this_structure_or_too_weakly_bound_for_a_rate_in": ["RPBE"]}, "in_rev-vdW-DF2": {"bonded": "I to 2 Mo", "bonds_to_the_slab_Å": {"I5–Mo(s)": [2.83, 2.86]}, "own_bonds_Å": {"Cl1–Si2": 2.04, "Si2–Cl3": 2.04, "Si2–Cl4": 2.05, "Si2–I5": 2.62}, "bader_charge_e": -0.06, "bader_charges_e": {"Cl1": -0.72, "Si2": 2.32, "Cl3": -0.73, "Cl4": -0.71, "I5": -0.23}, "work_function_eV": {"clean": 4.92, "with_it": 4.37}, "d_band_centre_of_the_bonded_atoms_when_clean_eV": -0.32, "largest_move_of_a_slab_atom_Å": 0.12, "wavenumbers_cm-1": "13 26 28 48 62 66 98 108 113 165 168 260 450 567 573", "poses_and_their_eV_above_it_on_the_structures_mesh": [["I to 2 Mo", 0.0], ["no bond to the slab", 0.22]], "structure_Å": "Cl1 0.00 0.00 3.44; Si2 -1.74 -1.05 3.27; Cl3 -1.36 -2.96 2.66; Cl4 -2.75 -1.05 5.05; I5 -3.31 0.17 1.55; Mo(s) -2.06 0.86 -0.89; Mo(s) -3.93 -1.15 -0.90"}, "run_times": ["a search for a fragment's poses with the learned potential PET-MAD (59 atoms): 333 s on 16 vCPUs (Intel Xeon).", "relaxations with a learned potential, and not DFT (59 atoms): 17 s on one shared H100.", "rev-vdW-DF2 relaxation of a slab, 6 runs (54 to 59 atoms): 20 to 277 s each on 16 vCPUs (AMD EPYC, Intel Xeon).", "rev-vdW-DF2 single point on a slab, with a search for lower electronic states, 3 runs (54 to 59 atoms): 17 to 161 s each on 16 vCPUs (AMD EPYC, Intel Xeon).", "r²SCAN+rVV10 single point on a slab, with a search for lower electronic states, 2 runs (54 to 59 atoms): 51 to 136 s each on 16 vCPUs (AMD EPYC, Intel Xeon).", "optB88-vdW single point on a slab, with a search for lower electronic states, 2 runs (54 to 59 atoms): 41 to 75 s each on 16 vCPUs (Intel Xeon).", "RPBE single point on a slab, with a search for lower electronic states, 2 runs (54 to 59 atoms): 22 to 41 s each on 16 vCPUs (AMD EPYC, Intel Xeon).", "rev-vdW-DF2 force constants of an adsorbate by finite differences in the DFT code (59 atoms): 650 s on 16 vCPUs (Intel Xeon)."]}